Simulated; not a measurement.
{"material": "amorphous Al₆₂La₂₉Si₉ oxide", "family": "amorphous high-κ oxides", "design": {"base": "Al", "second": "Si", "second_percent": 9, "third": "La", "third_percent": 29, "fourth": null, "fourth_percent": 0, "nitrogen": 0}, "nominal_atomic_percent": {"Al": 24.36, "La": 11.39, "O": 60.71, "Si": 3.54}, "method": "One cell of this glass, which learned potentials quenched from the melt and DFT then relaxed. One cell's values scatter about the glass's. Springs kept the hot anions from pairing. So fast a quench leaves more disorder than a real glass has, and the composition may really crystallise or unmix. VASP then calculated the cells in r²SCAN+rVV10 at one k-point, without spin. A cell counts as relaxed if no force is over 0.15 eV/Å. A learned potential proposes how the ions follow a strain or a field, and directions in which it slides are pinned. That can leave one cell's modulus a fifth too high. The moduli are Voigt's averages, an upper bound. Neighbours are counted within 1.32 times the cation's usual distance to its three nearest anions, and their means are over the cations. The mean bond length averages each kind of bond's median. The formation energy is from the elements' crystals and molecules, whose runs had their own cutoff and k-meshes, with no correction. The electrons' responses are plain r²SCAN's. The spectrum is of independent electrons on a finer mesh, with the empty bands raised by HSE06's shift. Tauc's line is fitted where α is 30,000 to 200,000 per cm, and no gap is given where it ends well below the cells' lowest transitions. The index is at 633 nm, from ε∞ in a finite field, with that spectrum's dispersion.", "check_against_measurements": {"summary": "Against measurements on dense films and bulk glasses of oxides and oxynitrides, this method's mean error, and its root-mean-square error in a change, were: density 1% low and 5% (45 cases); Young's modulus 18% low and 21% (29 cases); index 1% high and 3% (34 cases); dielectric constant κ 3% low and 37% (76 cases); Tauc gap 13% low and 23% (31 cases, and 1 with no value). Over amorphous materials of all sorts, they were 1% high and 2% for 50 bond lengths, and 1% high and 13% for 53 coordination numbers. No formation energy or thermal conductivity was compared.", "properties": {"density": {"bar": "met", "least_change_taken_as_resolved": "12%"}, "Young's modulus": {"bar": "missed, with an error in a change of 21% (23% among films), against a bar of 11% and 64% for predicting no change", "least_change_taken_as_resolved": "26%"}, "refractive index": {"bar": "missed, with an error in a change of 4.1% among films, against a bar of 3.5% and 19% for predicting no change", "least_change_taken_as_resolved": "7%"}, "dielectric constant κ": {"bar": "missed, with an error in a change of 37% (45% among films), against a bar of 15% and 90% for predicting no change", "least_change_taken_as_resolved": "57%"}, "Tauc gap": {"bar": "missed, with an error in a change of 23%, against a bar of 9% and 39% for predicting no change", "least_change_taken_as_resolved": "26%"}, "mean bond length": {"bar": "missed, with an error in a change of 2.7% among films, against a bar of 2% and 22% for predicting no change", "least_change_taken_as_resolved": "4%"}, "mean coordination number": {"bar": "missed, with an error in a change of 13% (15% among films), against a bar of 10% and 69% for predicting no change", "least_change_taken_as_resolved": "17%"}}}, "atoms_in_the_cell": {"Al": 24, "La": 12, "O": 60, "Si": 3}, "density_g_per_cm3": 4.27, "youngs_modulus_gpa": 97.737, "mean_coordination": 5.103, "mean_bond_length_angstrom": 2.095, "formation_energy_ev_per_atom": -3.405, "static_dielectric_constant": 13.411, "refractive_index": 1.792, "tauc_gap_ev": 6.044, "bulk_modulus_gpa": 79.326, "shear_modulus_gpa": 37.746, "electronic_dielectric_constant": 3.151, "hse06_gap_between_levels_at_gamma_ev": 5.46, "failures": [], "structure_from_the_learned_potential": {"cubic_cell_side_angstrom": 10.922, "positions_angstrom": {"Al": [[10.276, 10.256, 0.828], [8.446, 5.632, 4.92], [0.222, 4.138, 3.717], [6.212, 1.969, 8.866], [6.527, 1.603, 3.706], [6.772, 5.597, 0.216], [6.954, 10.082, 8.251], [10.809, 9.49, 3.834], [0.679, 4.658, 0.815], [0.345, 3.26, 9.332], [1.506, 10.754, 9.295], [5.106, 8.802, 1.597], [5.991, 6.047, 2.814], [7.951, 9.878, 5.194], [8.701, 1.131, 10.046], [3.869, 1.293, 5.325], [6.208, 7.202, 8.502], [5.198, 9.894, 4.231], [7.577, 8.694, 10.912], [9.769, 10.405, 7.527], [3.26, 2.162, 8.442], [3.639, 6.834, 7.287], [1.514, 1.478, 0.83], [5.238, 7.127, 5.237]], "La": [[0.343, 7.282, 9.588], [1.937, 9.168, 6.205], [2.256, 6.856, 2.718], [3.562, 4.816, 10.039], [3.911, 3.362, 2.652], [8.602, 4.498, 8.627], [5.026, 0.593, 0.36], [9.082, 2.512, 5.885], [8.386, 2.908, 1.512], [5.441, 4.063, 6.422], [1.185, 4.937, 6.634], [9.351, 7.336, 2.221]], "O": [[8.558, 10.829, 8.782], [2.007, 3.358, 8.674], [7.679, 4.582, 6.058], [3.564, 7.537, 5.619], [0.931, 2.928, 0.109], [5.952, 1.934, 2.09], [9.361, 8.852, 0.073], [2.646, 6.98, 10.485], [5.586, 6.64, 6.898], [9.964, 8.652, 7.579], [5.744, 0.316, 8.662], [0.383, 6.492, 1.283], [5.17, 5.566, 4.33], [4.765, 7.2, 2.177], [7.116, 1.858, 10.373], [2.096, 9.113, 9.24], [10.482, 4.108, 2.112], [2.662, 1.72, 4.111], [8.201, 4.662, 10.916], [4.326, 7.849, 8.64], [5.194, 2.304, 4.657], [7.705, 5.959, 3.339], [0.495, 10.874, 7.889], [9.08, 9.257, 3.967], [2.478, 4.794, 1.295], [10.568, 3.5, 7.563], [0.216, 5.004, 9.968], [7.379, 7.134, 0.808], [3.646, 2.158, 6.774], [8.72, 7.191, 5.649], [0.024, 9.308, 2.113], [9.123, 0.13, 6.035], [6.742, 8.717, 9.368], [6.562, 9.645, 1.033], [0.909, 8.148, 4.397], [5.884, 5.815, 9.636], [1.78, 4.914, 4.033], [6.678, 10.913, 4.382], [7.224, 9.369, 6.724], [10.028, 4.877, 4.812], [9.12, 0.634, 0.753], [0.254, 2.537, 4.536], [5.806, 4.831, 1.503], [6.04, 8.371, 4.385], [4.112, 9.119, 0.117], [0.75, 0.054, 10.863], [2.909, 0.791, 9.409], [0.722, 1.191, 2.357], [4.725, 2.852, 9.227], [7.127, 2.735, 7.638], [7.962, 6.851, 8.216], [3.213, 1.792, 1.165], [9.676, 2.484, 9.65], [3.568, 5.107, 7.534], [3.985, 10.478, 5.396], [4.469, 10.03, 2.653], [0.764, 10.815, 4.637], [10.234, 6.152, 7.63], [8.047, 2.437, 3.804], [1.849, 7.102, 7.537]], "Si": [[9.144, 7.292, 7.176], [3.358, 8.303, 9.89], [1.107, 1.301, 3.899]]}}, "structure_relaxed_by_dft": {"cubic_cell_side_angstrom": 10.931, "positions_angstrom": {"Al": [[10.293, 10.258, 0.821], [8.443, 5.633, 4.929], [0.213, 4.147, 3.716], [6.221, 1.964, 8.872], [6.535, 1.598, 3.706], [6.77, 5.599, 0.223], [6.942, 10.084, 8.254], [10.828, 9.512, 3.833], [0.676, 4.662, 0.813], [0.342, 3.262, 9.337], [1.514, 10.769, 9.307], [5.111, 8.81, 1.599], [5.982, 6.058, 2.82], [7.962, 9.902, 5.202], [8.705, 1.13, 10.049], [3.881, 1.297, 5.329], [6.212, 7.2, 8.511], [5.202, 9.888, 4.239], [7.588, 8.701, 10.912], [9.775, 10.413, 7.543], [3.264, 2.173, 8.446], [3.648, 6.83, 7.291], [1.52, 1.49, 0.828], [5.244, 7.121, 5.244]], "La": [[0.334, 7.293, 9.595], [1.938, 9.163, 6.214], [2.25, 6.862, 2.71], [3.566, 4.824, 10.049], [3.944, 3.372, 2.659], [8.608, 4.502, 8.65], [5.028, 0.591, 0.368], [9.095, 2.509, 5.88], [8.416, 2.898, 1.513], [5.46, 4.054, 6.444], [1.188, 4.933, 6.634], [9.342, 7.36, 2.247]], "O": [[8.554, 10.832, 8.792], [2.005, 3.363, 8.678], [7.696, 4.586, 6.08], [3.575, 7.55, 5.63], [0.924, 2.935, 0.104], [5.955, 1.945, 2.094], [9.377, 8.853, 0.066], [2.638, 6.988, 10.49], [5.59, 6.636, 6.906], [9.965, 8.659, 7.589], [5.739, 0.312, 8.689], [0.359, 6.487, 1.297], [5.166, 5.56, 4.335], [4.755, 7.208, 2.176], [7.121, 1.854, 10.382], [2.102, 9.129, 9.239], [10.494, 4.092, 2.109], [2.674, 1.739, 4.123], [8.196, 4.654, 0.006], [4.334, 7.837, 8.651], [5.213, 2.302, 4.671], [7.701, 5.949, 3.34], [0.493, 10.88, 7.906], [9.098, 9.274, 3.979], [2.475, 4.793, 1.286], [10.567, 3.498, 7.575], [0.212, 5.012, 9.972], [7.386, 7.14, 0.804], [3.641, 2.162, 6.777], [8.72, 7.196, 5.651], [0.033, 9.321, 2.112], [9.131, 0.133, 6.05], [6.75, 8.715, 9.369], [6.572, 9.65, 1.025], [0.912, 8.162, 4.395], [5.892, 5.81, 9.643], [1.77, 4.926, 4.021], [6.684, 10.913, 4.376], [7.212, 9.39, 6.718], [10.027, 4.895, 4.801], [9.131, 0.625, 0.744], [0.259, 2.554, 4.551], [5.783, 4.851, 1.5], [6.038, 8.357, 4.372], [4.118, 9.125, 0.116], [0.761, 0.057, 10.879], [2.912, 0.806, 9.423], [0.739, 1.215, 2.361], [4.74, 2.868, 9.207], [7.155, 2.724, 7.651], [7.969, 6.848, 8.225], [3.22, 1.823, 1.158], [9.681, 2.485, 9.667], [3.569, 5.1, 7.521], [3.991, 10.487, 5.403], [4.481, 10.042, 2.655], [0.768, 10.836, 4.643], [10.245, 6.157, 7.636], [8.054, 2.438, 3.805], [1.861, 7.099, 7.545]], "Si": [[9.149, 7.295, 7.182], [3.36, 8.312, 9.893], [1.118, 1.317, 3.91]]}}, "run_times": ["melt and quench on the learned potential PET-MAD-S 1.6 (with VASP's single points, to correct its pressure), 6 runs (99 to 102 atoms): 2,746 to 3,634 s each on 4 vCPUs (Intel Xeon).", "r²SCAN+rVV10 relaxation in VASP, 6 runs (99 to 102 atoms): 282 to 588 s each on 16 vCPUs (AMD EPYC, Intel Xeon).", "r²SCAN response to a field in VASP, 4 runs (99 to 102 atoms): 1,037 to 2,298 s each on 16 vCPUs (AMD EPYC, Intel Xeon).", "r²SCAN+rVV10 force constants in VASP, 4 runs (99 to 102 atoms): 619 to 1,328 s each on 16 vCPUs (AMD EPYC).", "r²SCAN+rVV10 elastic constants in VASP, 6 runs (99 to 102 atoms): 904 to 1,591 s each on 16 vCPUs (Intel Xeon).", "HSE06 levels in VASP, 4 runs (99 to 102 atoms): 172 to 299 s each on 16 vCPUs (AMD EPYC, Intel Xeon).", "r²SCAN optical spectrum in VASP, 4 runs (99 to 102 atoms): 568 to 1,192 s each on 16 vCPUs (AMD EPYC, Intel Xeon)."]}